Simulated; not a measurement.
{"formula": "FeMoO4", "space_group": "P2/c", "property": "orbital make-up of the electronic states", "method": {"name": "r²SCAN+U (U = 2.5 eV on Fe and 2.7 eV on Mo), with Löwdin's projections of the states", "program": "our DFT code", "known_error": "In our tests on eleven compounds of Cr to Ni, VASP's U, which acts on other orbitals than our DFT code's, gave the d states 1 to 9 points more of the valence edge, in one made the lowest empty state another band's, and moved the d states' centre up by up to 0.4 eV and the anion's p down by up to 0.6 in the five where those were compared, while another choice of orbitals often changes a share by 10 to 60% of itself."}, "notes": ["Our DFT code projects the states on free atoms' orbitals, made orthogonal by Löwdin's method, and our own script averages over energy, so counts and shares are approximate.", "A shell's centre is the mean energy of the middle 80% of its filled states, over all its element's atoms, and its marks are the means around their 10% and 90% points. Its count includes its share of the bonds, so a formally empty shell has one too.", "What a shell has below the lowest energy that is counted, as in the 2s bands of N, O and F, is left out, so its count can be short.", "Energies are from the valence-band top, and states are counted down to −12 eV. A shell may have gaps between its marks, so its centre is a mean and needn't be a level. Weight in a distant band can pull a mark far out, and the centre too.", "The U lowers the filled states of the shell that it acts on and raises the empty ones, so these figures depend on its size.", "The shares of the highest filled and the lowest empty state are means over any states that are degenerate with them. Those within 0.3 eV can differ, since a flatter band nearby can outweigh that state.", "The rest of the states lies in shells that aren't named, such as most elements' outer s, or in no orbital, as between the atoms. Most metals' empty p shells aren't projected on, so their neighbours' counts and shares take in part of that weight.", "The remaining notes are on the crystal's structure and ground state.", "In our tests on oxides, the gap in r²SCAN with a U missed measured ones by 0.5 eV on average, and was about as often too wide as too narrow.", "r²SCAN+U can choose the wrong magnetic order, or give one to a crystal that really has none."], "caution": "The crystal's structure or ground state is in some doubt; see the notes after the results.", "values": {"filled_shells": {"Fe 3d": {"electrons_per_atom": 6.1, "centre_eV": -3.54, "lower_mark_eV": -6.4, "upper_mark_eV": -0.5}, "Mo 4d": {"electrons_per_atom": 3.3, "centre_eV": -5.85, "lower_mark_eV": -7.3, "upper_mark_eV": -3.1}, "O 2p": {"electrons_per_atom": 4.9, "centre_eV": -4.35, "lower_mark_eV": -6.9, "upper_mark_eV": -2.2}}, "shares_within_0.3_eV_of_the_valence_band_top_percent": {"Fe 3d": 87, "O 2p": 8, "Mo 4d": 4, "the rest": 1}, "shares_within_0.3_eV_of_the_conduction_band_bottom_percent": {"Mo 4d": 67, "O 2p": 22, "Fe 3d": 5, "the rest": 6}, "shares_of_the_highest_filled_state_percent": {"Fe 3d": 88, "O 2p": 9, "Mo 4d": 2, "the rest": 1}, "shares_of_the_lowest_empty_state_percent": {"Mo 4d": 70, "O 2p": 19, "Fe 3d": 3, "the rest": 8}}, "structure": {"cell": {"a": 4.75, "b": 5.691, "c": 4.95, "beta": 90.42}, "sites": [["Fe", "2e", 0, 0.1768, 0.25], ["Mo", "2f", 0.5, 0.6863, 0.25], ["O", "4g", 0.2452, 0.1237, 0.8952], ["O", "4g", 0.2872, 0.3909, 0.437]], "relaxed_in": "r²SCAN+U (U = 2.5 eV on Fe and 2.7 eV on Mo)", "starting_structure": "a calculated one from the Materials Cloud three-dimensional crystals database, as copied in the data set Massive Atomic Diversity"}, "ground_state": {"method": "r²SCAN+U", "program": "our DFT code", "energy_above_hull_meV_per_atom": 10, "magnetic_order": "antiferromagnetic"}, "notes_on_the_results": {"notes": ["The remaining notes are on the crystal's structure and ground state.", "The electrons with a U may settle in several states, and this is the lowest that a search found in this cell."]}, "run_times": {"this_property": ["Our DFT code, r²SCAN+U single point with density of states (24 atoms, 75 k-points, 660-point k-mesh for the density of states, spin-polarised): 46 s on 16 vCPUs (AMD EPYC)."]}}